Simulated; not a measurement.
{"formula": "CoRhPt2", "space_group": "Cmmm", "property": "Bader charges", "method": {"name": "r²SCAN, with Bader's analysis of the density", "program": "our DFT code", "known_error": "In our tests on over 100 crystals, our DFT code's and VASP's mean charges of an element differed by 0.01 e in the median, and by about 0.3 e at most, in perchlorates, where our DFT code's match a calculation with all the electrons."}, "notes": ["A Bader charge is not an oxidation state: in a salt it's usually smaller, and in an alloy it also counts how the atoms share the space.", "Our own script averages the atoms' charges, and gives any maximum of the density on a bond between two like atoms of a non-metal or metalloid to those atoms.", "Electrons between the atoms, as in an electride, count as an atom's unless the density has a maximum there.", "The values leave out spin–orbit coupling.", "The remaining notes are on the crystal's structure and ground state.", "r²SCAN puts the magnetic metals Cr, Fe and Co too low in energy beside many of their compounds, so one that has been made can seem unstable, most of all where that element is among its competing phases.", "r²SCAN can give a metal moments that are too large, or that the real one lacks, and can choose the wrong order."], "structure": {"cell": {"a": 5.388, "b": 7.7, "c": 2.705}, "sites": [["Co", "2a", 0, 0, 0], ["Rh", "2b", 0.5, 0, 0], ["Pt", "4f", 0.25, 0.25, 0.5]], "relaxed_in": "r²SCAN", "starting_structure": "a calculated one from the Alexandria database"}, "values": {"mean_charges_e": {"Co": 0.65, "Rh": 0.11, "Pt": -0.38}, "mean_basin_volumes_Å3": {"Co": 10.2, "Rh": 13.5, "Pt": 16.2}}, "ground_state": {"method": "r²SCAN", "program": "our DFT code", "energy_above_hull_meV_per_atom": 8, "magnetic_order": "ferromagnetic"}, "run_times": {"this_property": ["Our DFT code, r²SCAN single point with Bader charges (4 atoms, 4,080 k-points, spin-polarised): 46 s on 16 vCPUs (AMD EPYC)."]}}